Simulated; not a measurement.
{"formula": "AgIrAsO6", "space_group": "P-31c", "property": "orbital make-up of the electronic states", "method": {"name": "r²SCAN, with Löwdin's projections of the states", "program": "our DFT code", "known_error": "In our tests on 61 crystals, our DFT code and VASP agreed within 0.05 eV on a centre and 1 point on a share nine times in ten, but another choice of orbitals often changes a share by 10 to 60% of itself, and typically moves a centre by 0.1 eV, or by 0.3 for an early metal's d and 0.7 for a metal's p."}, "notes": ["Our DFT code projects the states on free atoms' orbitals, made orthogonal by Löwdin's method, and our own script averages over energy, so counts and shares are approximate.", "A shell's centre is the mean energy of the middle 80% of its filled states, over all its element's atoms, and its marks are the means around their 10% and 90% points. Its count includes its share of the bonds, so a formally empty shell has one too.", "What a shell has below the lowest energy that is counted, as in the 2s bands of N, O and F, is left out, so its count can be short.", "Energies are from the Fermi level, and states are counted down to −12 eV, or −17 for As 4s. A shell may have gaps between its marks, so its centre is a mean and needn't be a level. Weight in a distant band can pull a mark far out, and the centre too.", "Densities of states are of both spins, and are converged to about 5%, except beside narrow peaks and in dips. Those at the Fermi level are averaged over about 0.1 eV, so beside a steep edge they take in its tail.", "The rest of the states lies in shells that aren't named, such as most elements' outer s, or in no orbital, as between the atoms. Most metals' empty p shells aren't projected on, so their neighbours' counts and shares take in part of that weight.", "These states are calculated without spin–orbit coupling, which would split Ir 5d.", "The remaining notes are on the crystal's structure and ground state.", "Without a U, r²SCAN can turn an insulating oxide or halide with moments into a metal.", "The magnetic orders were compared without spin–orbit coupling, which is strong on Ir, and can change which is lowest.", "r²SCAN can give a metal moments that are too large, or that the real one lacks, and can choose the wrong order."], "caution": "The crystal's structure or ground state is in some doubt; see the notes after the results.", "values": {"filled_shells": {"Ag 4d": {"electrons_per_atom": 9.6, "centre_eV": -2.19, "lower_mark_eV": -4.2, "upper_mark_eV": -0.6}, "Ir 5d": {"electrons_per_atom": 6.2, "centre_eV": -4.65, "lower_mark_eV": -7.7, "upper_mark_eV": -0.6}, "As 4s": {"electrons_per_atom": 0.7, "centre_eV": -10.04, "lower_mark_eV": -10.8, "upper_mark_eV": -3.8}, "As 4p": {"electrons_per_atom": 1.1, "centre_eV": -6.57, "lower_mark_eV": -7.9, "upper_mark_eV": -3.2}, "O 2p": {"electrons_per_atom": 4.8, "centre_eV": -4.09, "lower_mark_eV": -7.4, "upper_mark_eV": -1.3}}, "states_at_the_fermi_level_per_eV_per_atom": 0.33, "mean_states_per_eV_per_atom_in_ranges_from_the_fermi_level": {"−1.5 to 0 eV": 0.55, "−0.3 to 0 eV": 0.51, "0 to 0.3 eV": 0.37, "0 to 1.5 eV": 0.22}, "shares_at_the_fermi_level_percent": {"O 2p": 45, "Ir 5d": 29, "Ag 4d": 21, "As 4p": 1, "As 4s": 1, "the rest": 3}, "states_at_the_fermi_level_per_eV_per_atom_of_its_element": {"Ag 4d": 0.63, "Ir 5d": 0.87, "As 4s": 0.025, "As 4p": 0.03, "O 2p": 0.22}}, "structure": {"cell": {"a": 5.037, "c": 9.64}, "sites": [["Ag", "2b", 0, 0, 0], ["Ir", "2c", "1/3", "2/3", 0.25], ["As", "2d", "2/3", "1/3", 0.25], ["O", "12i", 0.0126, 0.3812, 0.6422]], "relaxed_in": "r²SCAN", "starting_structure": "a calculated one from the Alexandria database"}, "ground_state": {"method": "r²SCAN", "program": "our DFT code", "energy_above_hull_meV_per_atom": 47, "magnetic_order": "antiferromagnetic"}, "notes_on_the_results": {"notes": ["Within 1.5 eV of the Fermi level the density of states, per eV and atom and averaged over about 0.1 eV, is highest (0.73) at −0.95 eV. It stays above half of that from −1.53 to −0.03 eV, which reaches beyond those 1.5 eV. Within 1.5 eV of the Fermi level it is lowest (0.000) at the upper end of that range.", "The remaining notes are on the crystal's structure and ground state.", "In its magnetic order, a distortion strains the crystal by up to 1.1% and shifts atoms by up to 0.03 Å, which is averaged out in the structure that is given."]}, "run_times": {"this_property": ["Our DFT code, r²SCAN single point with density of states (36 atoms, 112 k-points, 728-point k-mesh for the density of states, spin-polarised): 2.9 min on 16 vCPUs (AMD EPYC)."]}}